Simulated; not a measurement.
{"formula": "U2Cu2As3O", "space_group": "P4/nmm", "property": "Bader charges", "method": {"name": "r²SCAN, with Bader's analysis of the density", "program": "our DFT code", "known_error": "In our tests on over 100 crystals, our DFT code's and VASP's mean charges of an element differed by 0.01 e in the median, and by about 0.3 e at most, in perchlorates, where our DFT code's match a calculation with all the electrons."}, "notes": ["Sites are numbered by element in the order of the structure's list, and are given only where an element's atoms differ by 0.05 e or more.", "A Bader charge is not an oxidation state: in a salt it's usually smaller, and in an alloy it also counts how the atoms share the space.", "Our own script averages the atoms' charges, and gives any maximum of the density on a bond between two like atoms of a non-metal or metalloid to those atoms.", "Electrons between the atoms, as in an electride, count as an atom's unless the density has a maximum there.", "The values leave out spin–orbit coupling.", "The remaining notes are on the crystal's structure and ground state.", "A partly filled 5f shell has several states in r²SCAN, and a calculation can end in one that is up to 0.1 eV per atom above the lowest, with another gap and another ranking of the magnetic orders. In our tests, r²SCAN's volumes for metals with moments on uranium ran from 4% too small to 7% too large.", "DFT can miss strong correlation in the 5f bands of uranium, so the real states at the Fermi level may be quite different.", "r²SCAN can give a metal moments that are too large, or that the real one lacks, and can choose the wrong order."], "caution": "The crystal's structure or ground state is in some doubt; see the notes after the results.", "structure": {"origin_choice": 2, "cell": {"a": 3.919, "c": 18.219}, "sites": [["U", "2c", 0.25, 0.25, 0.1271], ["U", "2c", 0.25, 0.25, 0.5708], ["Cu", "4f", 0.75, 0.25, 0.2723], ["As", "2a", 0.75, 0.25, 0], ["As", "2c", 0.25, 0.25, 0.3527], ["As", "2c", 0.25, 0.25, 0.8146], ["O", "2b", 0.75, 0.25, 0.5]], "relaxed_in": "r²SCAN", "starting_structure": "a calculated one from the Materials Project"}, "values": {"mean_charges_e": {"U": 1.89, "Cu": 0.13, "As": -0.91, "O": -1.31}, "charges_of_unlike_sites_e": {"U1": 1.59, "U2": 2.18, "As1": -0.62, "As2": -1.05, "As3": -1.06}, "mean_basin_volumes_Å3": {"U": 19.3, "Cu": 12.8, "As": 21.5, "O": 11.1}}, "ground_state": {"method": "r²SCAN", "program": "our DFT code", "energy_above_hull_meV_per_atom": 0, "magnetic_order": "antiferromagnetic"}, "notes_on_the_results": {"notes": ["The remaining notes are on the crystal's structure and ground state.", "The ground state's moments on uranium are the spins alone, without the orbital moments that spin–orbit coupling brings. The real moments on uranium, and their order, may be quite different, and in many such metals they vanish."]}, "run_times": {"this_property": ["Our DFT code, r²SCAN single point with Bader charges (32 atoms, 162 k-points, spin-polarised): 5.8 min on 16 vCPUs (Intel Xeon)."]}}